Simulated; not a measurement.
{"series": "Gd on Pb's site in different crystals", "what_changes": "the host, in order of its band gap", "about": "These values are gathered from the members' own records, and the series may have further members that aren't given here. A pair of members is compared in the methods that have both. The methods disagree on it if two put it in opposite orders, each by more than any stated margin, and it's otherwise too close to tell if one is within that margin. Signs are counted likewise. A percentage is null where the mean size is within the margin. Agreement between methods doesn't show that they're right.", "quantities": [{"quantity": "the donor level, at which it stops being positive, in eV below the conduction-band bottom", "methods_and_checks": ["Each member is one guest atom in a supercell at one k-point, corrected for the cell's size, and usually by a larger cell in r²SCAN, which in narrow gaps has four. With VASP its structures were searched for in PBEsol and relaxed in r²SCAN, with rVV10 where that is named. The hybrids HSE06 and DD-RSH-CAM, in our DFT code, start mainly from those and from each other's, and r²SCAN's levels are set against HSE06's band edges, so the three aren't independent. Spin–orbit coupling is left out. Where an element has several sites, members may be on different ones. A value that isn't settled is left out, and the members' own records have further doubts. On 104 measured levels r²SCAN was 14% of the gap off on average, which passed our mark. It missed on 3d metals on a site and in Ge. On 105 measured levels HSE06 was 13% of the gap off on average, which passed our mark. It missed on 3d metals on a site, on interstitials and in Ge. On 98 measured levels DD-RSH-CAM was 16% of the gap off on average, which passed our mark. It missed on 3d metals on a site, on interstitials, in Ge, on single acceptors, on interstitial hydrogen and on 3d metals. The tests of the method as it's run here weren't blind: the calculation, and our rules for which values count, were refined after results on those cases had been seen, though nothing was fitted to them. In earlier blind tests against measurement, all three passed our mark on hydrogen and missed it on single donors, and r²SCAN passed it on 3d metals and missed it on single acceptors. A level in the gap is never negative, so the tally of signs says nothing here."], "members": [{"member": "PbSe (Fm-3m)", "note": "A hydrogen-like model gives it in each method. Its 4f electrons are held in the core.", "r²SCAN+rVV10": 0.0, "HSE06": 0.0, "DD-RSH-CAM": 0.0}, {"member": "PbS (Fm-3m)", "note": "A hydrogen-like model gives it in each method. Its 4f electrons are held in the core.", "r²SCAN+rVV10": 0.0, "HSE06": 0.0, "DD-RSH-CAM": 0.0}, {"member": "Pb2ZrTiO6 (R3m)", "note": "None is counted, though there may be one, in r²SCAN. It isn't settled in HSE06 and DD-RSH-CAM. Its 4f electrons are held in the core."}, {"member": "PbZrO3 (Pbam)", "note": "It is (+1/−1) in r²SCAN and HSE06. It isn't settled in DD-RSH-CAM. The host is probably unstable at 0 K. Its 4f electrons are held in the core.", "r²SCAN": 0.27, "HSE06": 0.28}], "agreement": {"margin": 0.05, "all methods": {"on_each_member's_sign": {"agree": 1, "disagree": 0, "too_close_to_tell": 2}, "on_each_pair's_order": {"agree": 0, "disagree": 0, "too_close_to_tell": 1}}, "r²SCAN+rVV10 against HSE06": {"on_each_member's_sign": {"agree": 0, "disagree": 0, "too_close_to_tell": 2}, "on_each_pair's_order": {"agree": 0, "disagree": 0, "too_close_to_tell": 1}, "mean_difference": 0.0, "mean_absolute_difference_as_percent_of_the_mean_size": null, "mean_absolute_difference_in_changes_between_members_as_percent_of_their_mean_size": null}, "DD-RSH-CAM against HSE06": {"on_each_member's_sign": {"agree": 0, "disagree": 0, "too_close_to_tell": 2}, "on_each_pair's_order": {"agree": 0, "disagree": 0, "too_close_to_tell": 1}, "mean_difference": 0.0, "mean_absolute_difference_as_percent_of_the_mean_size": null, "mean_absolute_difference_in_changes_between_members_as_percent_of_their_mean_size": null}}}, {"quantity": "formation energy from the elements at 0 K, with the Fermi level in mid-gap, in eV", "methods_and_checks": ["The guest comes from its element at 0 K, and any atom that it replaces returns to its own, so no compound limits their chemical potentials. The Fermi level is in the middle of HSE06's gap, and each method has its own lowest charge there. The elements have r²SCAN's structures and magnetic orders in each method, but for weak moments and moves worth under 0.05 eV, and any change that r²SCAN found in a larger supercell is added in each. Unless it's noted otherwise, the r²SCAN and rev-vdW-DF2 values are VASP's, shifted by our DFT code's difference from it on single points in r²SCAN. The HSE06 value comes from the same code and supercells as its levels, with no dispersion forces. The rev-vdW-DF2 value comes from single points in VASP on r²SCAN's structures and spins, at each charge within 0.5 eV of the lowest in r²SCAN. HSE06's and rev-vdW-DF2's formation energies haven't been checked against measurements."], "members": [{"member": "PbSe (Fm-3m)", "note": "The 4f electrons of Gd are held in the core, in the metal too, which may move all these values alike by some tenths of an eV. Its 4f electrons are held in the core.", "r²SCAN+rVV10": -3.76, "HSE06": -3.88, "rev-vdW-DF2": -3.34}, {"member": "PbS (Fm-3m)", "note": "The 4f electrons of Gd are held in the core, in the metal too, which may move all these values alike by some tenths of an eV. Its 4f electrons are held in the core.", "r²SCAN+rVV10": -4.22, "HSE06": -4.36, "rev-vdW-DF2": -3.79}, {"member": "Pb2ZrTiO6 (R3m)", "note": "The 4f electrons of Gd are held in the core, in the metal too, which may move all these values alike by some tenths of an eV. Its 4f electrons are held in the core.", "r²SCAN": -5.57, "HSE06": -5.63, "rev-vdW-DF2": -5.35}, {"member": "PbZrO3 (Pbam)", "note": "The 4f electrons of Gd are held in the core, in the metal too, which may move all these values alike by some tenths of an eV. The host is probably unstable at 0 K. Its 4f electrons are held in the core.", "r²SCAN": -5.75, "HSE06": -5.82, "rev-vdW-DF2": -5.37}], "agreement": {"margin": 0.1, "all methods": {"on_each_member's_sign": {"agree": 4, "disagree": 0}, "on_each_pair's_order": {"agree": 5, "disagree": 0, "too_close_to_tell": 1}}, "rev-vdW-DF2 against HSE06": {"on_each_member's_sign": {"agree": 4, "disagree": 0}, "on_each_pair's_order": {"agree": 5, "disagree": 0, "too_close_to_tell": 1}, "mean_difference": 0.46, "mean_absolute_difference_as_percent_of_the_mean_size": 9.3, "mean_absolute_difference_in_changes_between_members_as_percent_of_their_mean_size": 13.5}, "r²SCAN+rVV10 against HSE06": {"on_each_member's_sign": {"agree": 2, "disagree": 0}, "on_each_pair's_order": {"agree": 1, "disagree": 0}, "mean_difference": 0.13, "mean_absolute_difference_as_percent_of_the_mean_size": 3.2, "mean_absolute_difference_in_changes_between_members_as_percent_of_their_mean_size": 4.2}, "r²SCAN against HSE06": {"on_each_member's_sign": {"agree": 2, "disagree": 0}, "on_each_pair's_order": {"agree": 1, "disagree": 0}, "mean_difference": 0.065, "mean_absolute_difference_as_percent_of_the_mean_size": 1.1, "mean_absolute_difference_in_changes_between_members_as_percent_of_their_mean_size": 5.3}}}]}